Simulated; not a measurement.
{"fragment": "Al(CH3CH(CH2)CH3)(CH3O)", "formula": "AlC5H12O", "abbreviations": {"CH3CH(CH2)CH3": "isobutyl, C4H9"}, "face": "Al₃Ta(110)", "about": "Part of a network of reactions for the thermal atomic layer deposition of Al3Ta on itself. The slab was cut from the crystal at rev-vdW-DF2's lattice (a = 3.846, c = 8.550 Å), and is 8.1 Å thick, with its lowest 57% of atoms held and Al outermost. In rev-vdW-DF2 it had the lowest surface energy of 23 endings of 9 low-index faces that aren't polar, each in its smallest cell, at chemical potentials midway between those of the film's equilibria with its two neighbouring solids. In rev-vdW-DF2's tests of this slab with Cl, CO and an adatom, a finer k-mesh than the energies' moved an energy of adsorption by up to 0.01 eV (0.7%), a wider cell (where the site was the same) by 0.01 eV (0.6%), and more held layers by 0.04 eV (2.3%), where the percentages are of those energies' mean size.", "method": "Plane-wave PAW DFT. rev-vdW-DF2 made the structures and vibrations, from starts that learned potentials proposed, and r²SCAN+rVV10, optB88-vdW and RPBE are single points on those structures. optB88-vdW is close kin to rev-vdW-DF2, so their agreement shows little, and RPBE has no dispersion, so it binds large fragments too weakly. A star marks what is adsorbed. Each fragment is alone in its cell on a clean face, where a film that grows is crowded and rough. Energies are electronic, with no zero-point energy unless they say so. The slab is Al66Ta18, with its lowest 48 atoms held, in a cell of 1.40 nm² by 27.5 Å, with a dipole correction. Its k-mesh is 2×2 shifted for structures and 3×3 for energies, which are extrapolated from a Gaussian smearing of 0.2 eV. Each energy had a search for lower electronic states. rev-vdW-DF2's also tested for a magnet, and the other methods have spin only where it found one. Free molecules and solids were relaxed in rev-vdW-DF2 too, in cells and meshes of their own, and each method has one cutoff for them and the slab. Atoms count as bonded within 1.22 times the sum of their covalent radii plus 0.1 Å, and hollows of different stacking aren't told apart. Wavenumbers are with the slab held still, so by the reduced mass the stretch of a bond to one of its atoms is too low, by up to about half where that atom is much the lighter.", "search": "The learned potential PET-MAD relaxed 112 starts, which were made by docking it at random sites. It then tried 96 changes to the lowest. Another learned potential relaxed 144 more starts. DFT relaxed 5 of the proposed structures.", "known_errors": ["Against 9 binding energies of H, O and small molecules on Ru, Rh and Ir, derived from measurements, the mean absolute error was 0.33 eV (29% of the mean size) in rev-vdW-DF2, 0.49 (43%) in r²SCAN+rVV10, 0.33 (29%) in optB88-vdW and 0.29 (25%) in RPBE. In rev-vdW-DF2, all of them were too strong. RPBE's error is mostly that of NH₃ and two alkanes, which it binds too weakly or not at all. In rev-vdW-DF2, 7 differences between them of over 0.2 eV (0.61 on average) were 25% off, and 100% had the right sign. So rev-vdW-DF2 missed our pass mark (0.2 eV and 25%, with differences under 50% off and 85% right in sign). Trends between faces are barely tested. No measured case had a halogen, a precursor or a large ligand, or was on Mo or a compound.", "In all 26 whole reactions that were checked against tabulated enthalpies (of metal halides, carbonyls and RuO₄), all four methods put the way from the gaseous precursor to the film too far uphill, by a mean 1.6 to 1.9 eV a molecule (47% to 57% of the mean size). Their spread doesn't show this error, and how it's shared among the steps is unknown.", "A random 75 early fragments were searched again, about three times as hard and from another seed. In rev-vdW-DF2 that found a state over 0.1 eV lower (3% of a mean formation energy) in 6 of them, by at most 0.8 eV. The larger ones among them had had about 50 to 65 starts on PET-MAD, where later ones have 112."], "first_starts_that_became_something_else_on_PET-MAD": {"Al(CH3O)* + CH3CH(CH2)CH3*": 2}, "formation_energy_eV": {"reaction": "Al(solid) + 5 CH4(g) + H2O(g) → Al(CH3CH(CH2)CH3)(CH3O)* + 5 H2(g)", "rev-vdW-DF2": 1.32, "r²SCAN+rVV10": 1.62, "optB88-vdW": 1.08, "RPBE": 3.07, "range": "1.99 eV, 112% of their mean size (0.54 eV without RPBE)", "signs": "agree"}, "in_rev-vdW-DF2": {"bonded": "Al to 3 Al and 1 Ta; O to 1 Al", "bonds_to_the_slab_Å": {"Al1–Ta(s)": [2.71], "Al1–Al(s)": [2.81, 2.98, 3.02], "O19–Al(s)": [1.89]}, "own_bonds_Å": {"Al1–C2": 1.99, "C2–C5": 1.53, "C5–C7": 1.53, "C5–C11": 1.53, "Al1–O19": 1.86, "C15–O19": 1.44}, "bader_charge_e": -0.3, "bader_charges_e": {"Al1": 1.41, "C2": -0.67, "C5": 0.08, "C7": 0.01, "C11": 0.03, "C15": 0.47, "O19": -1.47}, "work_function_eV": {"clean": 4.01, "with_it": 3.55}, "d_band_centre_of_the_bonded_atoms_when_clean_eV": 0.47, "largest_move_of_a_slab_atom_Å": 0.14, "poses_and_their_eV_above_it_on_the_structures_mesh": [["Al to 3 Al and 1 Ta; O to 1 Al", 0.0], ["Al to 4 Al and 1 Ta; O to 1 Al", 0.01], ["Al to 4 Al and 1 Ta; O to 1 Al", 0.04], ["Al to 4 Al and 1 Ta; O to 1 Al", 0.06]], "structure_Å": "Al1 0.00 0.00 1.49; C2 -0.44 -0.81 3.25; H3 0.47 -1.37 3.55; H4 -0.56 -0.01 4.01; C5 -1.65 -1.74 3.30; H6 -1.62 -2.42 2.41; C7 -2.96 -0.95 3.21; H8 -2.99 -0.31 2.31; H9 -3.84 -1.61 3.19; H10 -3.06 -0.29 4.09; C11 -1.65 -2.66 4.52; H12 -2.51 -3.34 4.52; H13 -1.68 -2.06 5.45; H14 -0.73 -3.27 4.55; C15 1.84 1.83 3.03; H16 2.02 2.92 3.03; H17 2.80 1.30 3.01; H18 1.29 1.56 3.94; O19 1.06 1.48 1.88; Ta(s) -0.16 -0.14 -1.21; Al(s) 1.23 -2.32 0.00; Al(s) -1.56 2.01 -0.05; Al(s) 1.29 2.06 0.09"}, "run_times": ["a search for a fragment's poses with the learned potential PET-MAD (103 atoms): 1,104 s on 16 vCPUs (AMD EPYC).", "relaxations with a learned potential, and not DFT (103 atoms): 18 s on one shared H100.", "rev-vdW-DF2 relaxation of a slab, 6 runs (84 to 103 atoms): 35 to 323 s each on 16 vCPUs (AMD EPYC).", "rev-vdW-DF2 single point on a slab, with a search for lower electronic states, 4 runs (84 to 103 atoms): 17 to 629 s each on 16 vCPUs (AMD EPYC, Intel Xeon).", "r²SCAN+rVV10 single point on a slab, with a search for lower electronic states, 2 runs (84 to 103 atoms): 101 to 173 s each on 16 vCPUs (AMD EPYC).", "optB88-vdW single point on a slab, with a search for lower electronic states, 2 runs (84 to 103 atoms): 38 to 132 s each on 16 vCPUs (AMD EPYC, Intel Xeon).", "RPBE single point on a slab, with a search for lower electronic states, 2 runs (84 to 103 atoms): 43 to 73 s each on 16 vCPUs (AMD EPYC, Intel Xeon).", "rev-vdW-DF2 force constants of an adsorbate by finite differences in the DFT code, 4 runs (103 atoms): 736 to 1,494 s each on 16 vCPUs (AMD EPYC, Intel Xeon)."]}